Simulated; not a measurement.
{"material": "amorphous B₀.₉Ga₀.₁O₁.₅ on GaN", "family": "amorphous insulators on GaN and silicon carbide", "design": {"channel": "GaN", "host": "B", "guest": "Ga", "share": 0.1, "nitrogen": 0}, "what": "one cell of amorphous B₀.₉Ga₀.₁O₁.₅", "formula": "Ga5B47O78", "method": "Quenched from the melt with the learned potential PET-MAD, which also gave the vibrations, and relaxed with its cell in r²SCAN (our DFT code). The gap with vibrations is from one snapshot, so its difference from the gap at rest is noisy. A gap is at Γ. It passes over one filled level for every 20 anions, and up to as many empty ones that are spread over fewer than ten atoms. The optical permittivity is from r²SCAN in VASP.", "check_against_measurements": {"summary": "Barriers for holes were compared with 18 photoemission values from three groups, mostly of simple oxides on GaN. A change of insulator within one group's values was 0.63 eV off, against 1.03 eV for predicting no change, but among the metal oxides alone it was hardly better than predicting no change. Barriers for electrons failed the same check (1.6 eV off, no better than no change), and oxynitrides, the interface's own dipole and the other properties are unchecked.", "properties": {"barrier for holes": {"bar": "missed, with an error in a change of 0.63 eV, where 0.5 was allowed and predicting no change gives 1.03", "least_change_taken_as_resolved": "0.65 eV"}}, "failed": {"barrier for electrons": "an error in a change of 1.63 eV, against a bar of 0.50 and 1.60 for predicting no change"}}, "known_limit": "Against 12 measured cases on GaN and SiC, ten of this method's conduction edges were within about 0.8 eV, as often high as low. MgO's was about 3 eV too low, and that of an oxide of Al and Ti 1.5 eV too high. So a change in the barrier for electrons between insulators was no better than predicting none.", "caveats": ["By our own rule, a cell is partly crystallised if its cations' strongest Bragg peak is over half a perfect crystal's. Glassy ones have 0.15 to 0.4 of it, and some lie between.", "The hybrid's gaps of these glasses can miss those of real films by about 2 eV either way. Silica's is 9.9 eV against a measured 8.9 (Afanas'ev and Stesmans, 2000), and MgO's barriers on GaN are 2.3 eV for holes and 0.1 for electrons, against a measured 1.2 and 2.8 (Supardan and colleagues, 2019)."], "quench_ps": 13.8, "partly_crystallised": false, "density_g_cm3": 2.035, "optical_permittivity_zz": 2.203, "gap_ev": {"r2scan": 5.435, "hse06": 6.634, "dielectric_dependent_pbe0": 9.56, "dielectric_dependent_pbe0_with_vibrations": 8.965}, "cations": {"B": {"anions_around": 2.979, "median_bond_angstrom": 1.366}, "Ga": {"anions_around": 4.4, "median_bond_angstrom": 1.827}}, "largest_force_left_ev_angstrom": 0.311, "structure_from_learned_potential": {"lattice_angstrom": [[12.229, 0.0, 0.0], [0.0, 12.229, 0.0], [0.0, 0.0, 12.229]], "sites_fractional": [["O", 0.9555, 0.378, 0.6809], ["O", 0.3652, 0.8519, 0.548], ["O", 0.3037, 0.0711, 0.1542], ["O", 0.1869, 0.8162, 0.1764], ["B", 0.9651, 0.2127, 0.4347], ["O", 0.1308, 0.9677, 0.9989], ["O", 0.195, 0.8288, 0.8757], ["O", 0.16, 0.9893, 0.2652], ["O", 0.3851, 0.0092, 0.9814], ["B", 0.1545, 0.2405, 0.7191], ["Ga", 0.1546, 0.0683, 0.4251], ["B", 0.4602, 0.9092, 0.5592], ["Ga", 0.4264, 0.6645, 0.8452], ["B", 0.4669, 0.2613, 0.9734], ["B", 0.9172, 0.6168, 0.4607], ["B", 0.5448, 0.4678, 0.5703], ["O", 0.5199, 0.2014, 0.8972], ["O", 0.8475, 0.8228, 0.1636], ["B", 0.0071, 0.3163, 0.6039], ["B", 0.2544, 0.6394, 0.6717], ["O", 0.0257, 0.122, 0.4544], ["O", 0.0292, 0.8073, 0.9766], ["O", 0.2422, 0.6611, 0.2826], ["O", 0.7043, 0.1638, 0.1123], ["B", 0.1343, 0.2311, 0.9206], ["B", 0.2711, 0.8763, 0.4908], ["O", 0.6995, 0.9388, 0.4944], ["O", 0.7741, 0.005, 0.0215], ["O", 0.94, 0.6381, 0.9873], ["O", 0.5091, 0.7081, 0.1919], ["O", 0.6643, 0.4389, 0.8084], ["B", 0.2456, 0.0655, 0.2504], ["O", 0.8336, 0.8584, 0.6121], ["O", 0.4517, 0.4877, 0.0942], ["Ga", 0.2424, 0.0598, 0.0094], ["B", 0.1182, 0.8698, 0.9512], ["O", 0.9929, 0.755, 0.6219], ["B", 0.6112, 0.9937, 0.4536], ["O", 0.6167, 0.2238, 0.7289], ["O", 0.5936, 0.0082, 0.0824], ["B", 0.1832, 0.7233, 0.8433], ["B", 0.5219, 0.2102, 0.7834], ["O", 0.6028, 0.5377, 0.2002], ["O", 0.099, 0.6586, 0.872], ["O", 0.7817, 0.2986, 0.2175], ["O", 0.2584, 0.1317, 0.3363], ["B", 0.752, 0.9311, 0.5928], ["O", 0.4896, 0.7512, 0.7454], ["B", 0.7616, 0.779, 0.1094], ["O", 0.2393, 0.1694, 0.7068], ["O", 0.0118, 0.8744, 0.2419], ["O", 0.2329, 0.8022, 0.414], ["B", 0.1192, 0.8892, 0.2268], ["O", 0.0563, 0.2255, 0.999], ["B", 0.4108, 0.9888, 0.8735], ["O", 0.806, 0.2613, 0.7179], ["O", 0.6264, 0.0789, 0.383], ["B", 0.2701, 0.701, 0.3829], ["O", 0.417, 0.3565, 0.9514], ["O", 0.5465, 0.3537, 0.1999], ["B", 0.6083, 0.6459, 0.1804], ["B", 0.2154, 0.7085, 0.1856], ["O", 0.1103, 0.2698, 0.8172], ["O", 0.3405, 0.5846, 0.6295], ["O", 0.5109, 0.9208, 0.6573], ["O", 0.8744, 0.2365, 0.054], ["O", 0.9584, 0.2982, 0.5062], ["B", 0.7926, 0.2333, 0.1266], ["B", 0.0558, 0.67, 0.5856], ["O", 0.5118, 0.5467, 0.8606], ["O", 0.732, 0.8137, 0.0082], ["B", 0.7227, 0.2018, 0.7594], ["B", 0.9394, 0.7909, 0.2177], ["O", 0.8645, 0.5302, 0.1867], ["O", 0.6275, 0.4064, 0.5281], ["O", 0.7282, 0.0038, 0.6735], ["B", 0.7521, 0.4483, 0.8785], ["B", 0.9015, 0.591, 0.2663], ["O", 0.5367, 0.4949, 0.6768], ["B", 0.511, 0.2524, 0.1777], ["B", 0.3364, 0.1395, 0.7488], ["B", 0.744, 0.01, 0.7846], ["O", 0.7502, 0.4878, 0.9801], ["O", 0.4393, 0.9012, 0.1976], ["O", 0.7429, 0.1132, 0.8265], ["O", 0.216, 0.9687, 0.5117], ["Ga", 0.8856, 0.5102, 0.0418], ["O", 0.85, 0.4127, 0.8345], ["O", 0.3069, 0.5149, 0.9754], ["O", 0.8866, 0.558, 0.3733], ["B", 0.97, 0.2928, 0.0292], ["B", 0.3022, 0.6211, 0.0189], ["O", 0.9617, 0.6892, 0.2542], ["B", 0.4778, 0.8076, 0.1895], ["B", 0.6505, 0.3336, 0.4471], ["O", 0.2357, 0.1888, 0.9414], ["O", 0.4678, 0.5124, 0.5], ["O", 0.2693, 0.6757, 0.7791], ["B", 0.3816, 0.5784, 0.5246], ["O", 0.4875, 0.9133, 0.8499], ["B", 0.8903, 0.7712, 0.5768], ["O", 0.7534, 0.328, 0.4073], ["O", 0.9026, 0.2197, 0.342], ["O", 0.3477, 0.0382, 0.7956], ["O", 0.161, 0.6608, 0.6194], ["O", 0.7004, 0.6999, 0.1617], ["O", 0.1092, 0.2746, 0.6229], ["O", 0.3376, 0.6372, 0.4422], ["O", 0.5133, 0.1666, 0.2519], ["B", 0.8125, 0.2837, 0.3229], ["B", 0.3933, 0.4519, 0.0051], ["B", 0.6907, 0.0607, 0.0711], ["O", 0.984, 0.4, 0.0325], ["B", 0.7544, 0.9132, 0.9605], ["O", 0.5056, 0.9591, 0.4695], ["O", 0.5693, 0.2632, 0.4105], ["O", 0.4669, 0.2156, 0.0797], ["O", 0.017, 0.5976, 0.5103], ["O", 0.8509, 0.6993, 0.5007], ["O", 0.3689, 0.6995, 0.9783], ["O", 0.4261, 0.2038, 0.7275], ["O", 0.2249, 0.6438, 0.0956], ["B", 0.5701, 0.1698, 0.3522], ["B", 0.4951, 0.8596, 0.75], ["O", 0.7526, 0.9184, 0.8482], ["Ga", 0.4564, 0.041, 0.1192], ["B", 0.0191, 0.6976, 0.9467], ["B", 0.5716, 0.4945, 0.7833], ["B", 0.534, 0.4587, 0.162], ["B", 0.8682, 0.3514, 0.7439]]}, "structure_after_r2scan": {"lattice_angstrom": [[11.378, -0.332, 0.282], [-0.332, 12.029, -0.356], [0.282, -0.356, 12.573]], "sites_fractional": [["O", 0.9973, 0.4228, 0.6948], ["O", 0.3674, 0.831, 0.5509], ["O", 0.3035, 0.0788, 0.1534], ["O", 0.1803, 0.8052, 0.1833], ["B", 0.9936, 0.2263, 0.4662], ["O", 0.1215, 0.9668, 0.0121], ["O", 0.1699, 0.827, 0.8748], ["O", 0.1568, 0.9852, 0.271], ["O", 0.3968, 0.0071, 0.9813], ["B", 0.1839, 0.2508, 0.7341], ["Ga", 0.1761, 0.0669, 0.4395], ["B", 0.4722, 0.8916, 0.5602], ["Ga", 0.3979, 0.6602, 0.841], ["B", 0.4936, 0.2676, 0.9724], ["B", 0.9336, 0.6046, 0.4177], ["B", 0.504, 0.4572, 0.5797], ["O", 0.5593, 0.2084, 0.8995], ["O", 0.8144, 0.8063, 0.1635], ["B", 0.0493, 0.3466, 0.6244], ["B", 0.2088, 0.6426, 0.6677], ["O", 0.0515, 0.1351, 0.4875], ["O", 0.0004, 0.8048, 0.9917], ["O", 0.2064, 0.6469, 0.2848], ["O", 0.7394, 0.1728, 0.1023], ["B", 0.1562, 0.2396, 0.9283], ["B", 0.2745, 0.8634, 0.4952], ["O", 0.7041, 0.0282, 0.5208], ["O", 0.8068, 0.0105, 0.0064], ["O", 0.8856, 0.6373, 0.9928], ["O", 0.5432, 0.7584, 0.2621], ["O", 0.6312, 0.4262, 0.7864], ["B", 0.2505, 0.0636, 0.2527], ["O", 0.786, 0.854, 0.4994], ["O", 0.4511, 0.4952, 0.0956], ["Ga", 0.2459, 0.0621, 0.0133], ["B", 0.0983, 0.8686, 0.9599], ["O", 0.952, 0.7749, 0.5735], ["B", 0.6112, 0.018, 0.4571], ["O", 0.6689, 0.1993, 0.7343], ["O", 0.6133, 0.0101, 0.0767], ["B", 0.1539, 0.7166, 0.8466], ["B", 0.5646, 0.204, 0.7888], ["O", 0.5678, 0.566, 0.2324], ["O", 0.0631, 0.6499, 0.8823], ["O", 0.7698, 0.2548, 0.2704], ["O", 0.2802, 0.126, 0.3403], ["B", 0.7658, 0.948, 0.5644], ["O", 0.4693, 0.7418, 0.7394], ["B", 0.742, 0.7702, 0.0835], ["O", 0.2594, 0.1669, 0.7169], ["O", 0.9905, 0.8693, 0.2384], ["O", 0.2205, 0.7892, 0.4222], ["B", 0.1087, 0.8833, 0.2288], ["O", 0.0773, 0.242, 0.0133], ["B", 0.4251, 0.9851, 0.8742], ["O", 0.866, 0.2776, 0.7447], ["O", 0.6062, 0.0813, 0.3705], ["B", 0.2465, 0.6845, 0.3812], ["O", 0.434, 0.3559, 0.9517], ["O", 0.5455, 0.372, 0.206], ["B", 0.5915, 0.6682, 0.1969], ["B", 0.1871, 0.6921, 0.1905], ["O", 0.1367, 0.2829, 0.8324], ["O", 0.2778, 0.5741, 0.6089], ["O", 0.5309, 0.9042, 0.6523], ["O", 0.922, 0.2741, 0.1359], ["O", 0.9981, 0.3229, 0.5292], ["B", 0.8153, 0.2332, 0.1681], ["B", 0.0287, 0.6905, 0.5676], ["O", 0.4928, 0.5507, 0.8607], ["O", 0.7405, 0.8164, 0.9886], ["B", 0.784, 0.1945, 0.7612], ["B", 0.9181, 0.7799, 0.2021], ["O", 0.8323, 0.5062, 0.1698], ["O", 0.6021, 0.4021, 0.5482], ["O", 0.8085, 0.9601, 0.6624], ["B", 0.7206, 0.4475, 0.8566], ["B", 0.8995, 0.5689, 0.2348], ["O", 0.4753, 0.4804, 0.6845], ["B", 0.5195, 0.2661, 0.1744], ["B", 0.3591, 0.1338, 0.7568], ["B", 0.8088, 0.9912, 0.7684], ["O", 0.7069, 0.4498, 0.9629], ["O", 0.4447, 0.9307, 0.2187], ["O", 0.8193, 0.1002, 0.8025], ["O", 0.2348, 0.9657, 0.515], ["Ga", 0.8475, 0.4932, 0.0243], ["O", 0.8324, 0.4651, 0.8081], ["O", 0.2929, 0.4931, 0.985], ["O", 0.9291, 0.5317, 0.3324], ["B", 0.9817, 0.3045, 0.0423], ["B", 0.2694, 0.6025, 0.0197], ["O", 0.9523, 0.6753, 0.2146], ["B", 0.4976, 0.8481, 0.2395], ["B", 0.6378, 0.3297, 0.4681], ["O", 0.2562, 0.1854, 0.9407], ["O", 0.4365, 0.4976, 0.5044], ["O", 0.2378, 0.6648, 0.7744], ["B", 0.3432, 0.5641, 0.5147], ["O", 0.5048, 0.9093, 0.8429], ["B", 0.8621, 0.7719, 0.5038], ["O", 0.7555, 0.315, 0.4521], ["O", 0.9236, 0.2219, 0.3801], ["O", 0.3605, 0.0325, 0.8014], ["O", 0.114, 0.6964, 0.6406], ["O", 0.6516, 0.6917, 0.1068], ["O", 0.1501, 0.2971, 0.6446], ["O", 0.3167, 0.6157, 0.4271], ["O", 0.5205, 0.1772, 0.2396], ["B", 0.8189, 0.2671, 0.3675], ["B", 0.3946, 0.4482, 0.0085], ["B", 0.7196, 0.0649, 0.0634], ["O", 0.956, 0.391, 0.9883], ["B", 0.7851, 0.9128, 0.947], ["O", 0.5166, 0.9434, 0.4711], ["O", 0.5549, 0.2696, 0.4087], ["O", 0.4869, 0.2245, 0.0749], ["O", 0.0211, 0.6052, 0.4906], ["O", 0.85, 0.6838, 0.4305], ["O", 0.322, 0.6897, 0.9692], ["O", 0.4621, 0.1957, 0.7366], ["O", 0.1901, 0.6195, 0.1032], ["B", 0.5645, 0.1777, 0.3427], ["B", 0.5007, 0.8498, 0.7446], ["O", 0.8033, 0.908, 0.838], ["Ga", 0.4693, 0.0509, 0.1178], ["B", 0.9796, 0.6941, 0.9557], ["B", 0.5339, 0.485, 0.7783], ["B", 0.523, 0.4753, 0.1738], ["B", 0.8962, 0.3903, 0.7499]]}, "run_times": ["r²SCAN and HSE06 on the channel's crystal in our DFT code (4 atoms): 11 s on 16 vCPUs (Intel Xeon).", "melt, quench and vibrations of the glass with PET-MAD, 6 runs (130 atoms): 2,469 to 3,295 s each on 4 vCPUs (AMD EPYC).", "r²SCAN relaxation of the glass in our DFT code, 6 runs (130 atoms): 175 to 1,091 s each on 16 vCPUs (AMD EPYC, Intel Xeon).", "levels of the glass in our DFT code, once with HSE06 and twice with dielectric-dependent PBE0, 6 runs (130 atoms): 273 to 951 s each on 16 vCPUs (AMD EPYC, Intel Xeon).", "melt and quench of the insulator on the channel with PET-MAD, 10 runs (312 atoms): 1,441 to 2,166 s each on 16 vCPUs (AMD EPYC).", "r²SCAN relaxation of the stack in our DFT code, 10 runs (402 atoms): 450 to 1,571 s each on 16 vCPUs (AMD EPYC, Intel Xeon)."]}